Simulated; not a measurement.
{"formula": "TaNiP", "space_group": "P2_1/m", "property": "orbital make-up of the electronic states", "method": {"name": "r²SCAN, with Löwdin's projections of the states", "program": "our DFT code", "known_error": "In our tests on 61 crystals, our DFT code and VASP agreed within 0.05 eV on a centre and 1 point on a share nine times in ten, but another choice of orbitals often changes a share by 10 to 60% of itself, and typically moves a centre by 0.1 eV, or by 0.3 for an early metal's d and 0.7 for a metal's p."}, "notes": ["Our DFT code projects the states on free atoms' orbitals, made orthogonal by Löwdin's method, and our own script averages over energy, so counts and shares are approximate.", "A shell's centre is the mean energy of the middle 80% of its filled states, over all its element's atoms, and its marks are the means around their 10% and 90% points. Its count includes its share of the bonds, so a formally empty shell has one too.", "Energies are from the Fermi level, and states are counted down to −12 eV, or −17 for Ta 5d and P 3p. A shell may have gaps between its marks, so its centre is a mean and needn't be a level. Weight in a distant band can pull a mark far out, and the centre too.", "Densities of states are of both spins, and are converged to about 5%, except beside narrow peaks and in dips. Those at the Fermi level are averaged over about 0.1 eV, so beside a steep edge they take in its tail.", "The rest of the states lies in shells that aren't named, such as most elements' outer s, or in no orbital, as between the atoms. Most metals' empty p shells aren't projected on, so their neighbours' counts and shares take in part of that weight.", "These states are calculated without spin–orbit coupling, which would split Ta 5d."], "caution": "The crystal's structure or ground state is in some doubt; see the notes after the results.", "structure": {"cell": {"a": 6.152, "b": 3.557, "c": 10.533, "beta": 90.9}, "sites": [["Ta", "2e", 0.0251, 0.25, 0.1162], ["Ta", "2e", 0.1391, 0.25, 0.4205], ["Ta", "2e", 0.5321, 0.25, 0.2138], ["Ni", "2e", 0.1353, 0.25, 0.7033], ["Ni", "2e", 0.5177, 0.25, 0.586], ["Ni", "2e", 0.6497, 0.25, 0.9567], ["P", "2e", 0.2736, 0.25, 0.9167], ["P", "2e", 0.7254, 0.25, 0.4142], ["P", "2e", 0.7684, 0.25, 0.7487]], "relaxed_in": "r²SCAN", "starting_structure": "a calculated one from the Alexandria database"}, "values": {"filled_shells": {"Ta 5d": {"electrons_per_atom": 4.3, "centre_eV": -3.64, "lower_mark_eV": -8.7, "upper_mark_eV": -0.6}, "Ni 3d": {"electrons_per_atom": 8.8, "centre_eV": -2.91, "lower_mark_eV": -5.0, "upper_mark_eV": -1.2}, "P 3p": {"electrons_per_atom": 3.7, "centre_eV": -6.12, "lower_mark_eV": -8.2, "upper_mark_eV": -3.1}}, "states_at_the_fermi_level_per_eV_per_atom": 0.5, "mean_states_per_eV_per_atom_in_ranges_from_the_fermi_level": {"−1.5 to 0 eV": 0.51, "−0.3 to 0 eV": 0.5, "0 to 0.3 eV": 0.45, "0 to 1.5 eV": 0.51}, "shares_at_the_fermi_level_percent": {"Ta 5d": 51, "Ni 3d": 33, "P 3p": 8, "the rest": 8}, "states_at_the_fermi_level_per_eV_per_atom_of_its_element": {"Ta 5d": 0.77, "Ni 3d": 0.5, "P 3p": 0.11}}, "ground_state": {"method": "r²SCAN", "program": "our DFT code", "energy_above_hull_meV_per_atom": 59, "magnetic_order": "none"}, "notes_on_the_results": {"notes": ["Within 1.5 eV of the Fermi level the density of states, per eV and atom and averaged over about 0.1 eV, is highest (0.74) at −0.55 eV. Within 1.5 eV of the Fermi level it is lowest (0.34) at −1.35 eV.", "The remaining notes are on the crystal's structure and ground state.", "Another structure of this formula, one from the Materials Project in space group Pnma, lies 59 meV per atom below the crystal."]}, "run_times": {"this_property": ["Our DFT code, r²SCAN single point with density of states (18 atoms, 240 k-points, 1,386-point k-mesh for the density of states): 2.3 min on 16 vCPUs (Intel Xeon)."]}}